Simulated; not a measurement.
{"formula": "Ca5In3", "space_group": "I4/mcm", "property": "magnetic ground state among collinear orders", "method": {"name": "r²SCAN", "program": "dft", "known_error": "On metals with no moment on V to Ni or in an f shell in our tests, it told rightly whether a magnet has a net moment or is an antiferromagnet in 4 of 7, gave moments to 7 of 18 that have no magnetic order, and made weak magnets' moments several times too large. Its competing phases and elements may have used any of our builds. Put on one zero, their energies agreed within 0.13 meV per atom in nine of ten, but about one magnetic run in fifty ended in another state."}, "notes": ["The moments are spins alone, and a site's is that within a sphere whose radius is about 0.4 of its atom's shortest bond.", "A label such as In1 counts that element's sites, in the structure's order."], "caution": "Some of these results are doubtful; see the notes after them.", "values": {"magnetic_order": "ferromagnetic", "kind_of_order_is_decided_in_this_method": false, "net_moment_μB_per_formula_unit": 0.07, "magnetisation_T": 0.003, "site_moments_μB": {"In1": 0.08}, "spin_polarisation_at_fermi_level_percent": -7, "list_of_orders": [{"order": "parallel spins", "energy_meV_per_magnetic_atom": 0}, {"order": "no moments", "energy_meV_per_magnetic_atom": 9.9}]}, "structure": {"cell": {"a": 8.395, "c": 14.949}, "sites": [["Ca", "4c", 0, 0, 0], ["Ca", "16l", 0.1738, 0.6738, 0.1449], ["In", "4a", 0, 0, 0.25], ["In", "8h", 0.3795, 0.8795, 0]], "relaxed_in": "r²SCAN", "starting_structure": "a calculated one, made by putting other elements into a structure from the Materials Project or the Crystallography Open Database and relaxing it with the learned potential PET-OMat"}, "ground_state": {"method": "r²SCAN", "program": "dft", "energy_above_hull_meV_per_atom": 26}, "notes_on_the_results": {"notes": ["By their coarse meshes of k-points, the list's energies can be several meV off.", "The polarisation is averaged over about 0.1 eV, and is negative since it favours the minority spin.", "The magnetic order is undecided, since no order with opposed spins was tried. The values are for parallel spins. DFT often gives a metal weak moments that the real one lacks, so this one's may not be real.", "This is the lowest state found from two collinear starts. The list's distances and energies, per magnetic atom, are from rougher runs with fewer k-points, on the structure relaxed from parallel spins. With the full k-points, and relaxed only where that promised a gain, the best other state lies 7.0 meV per magnetic atom higher. The atoms that count as magnetic here are 1/3 of the In."]}}